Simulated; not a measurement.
{"formula": "Cs2ZrGe3O9", "space_group": "P6_3/m", "property": "relaxed structure and formation energy", "method": {"name": "r²SCAN", "program": "dft", "known_error": "On oxides and halides in our tests, it missed measured formation enthalpies by 0.07 eV per atom and volumes by 1% on average. Its competing phases and elements may have used any of our builds. Put on one zero, their energies agreed within 0.13 meV per atom in nine of ten, but about one magnetic run in fifty ended in another state."}, "notes": ["A learned potential took the relaxation's first steps, and DFT finished it. No distortion of lower symmetry was looked for, except any that an order of spins or orbitals brings, so the crystal may be unstable against one.", "The hull is built from a list of measured and predicted phases of these elements, in the same method. Most of those were relaxed by a learned potential and then loosely by DFT, which in a few left the potential's cell as it was.", "In our tests the cohesive energies of 22 transition metals missed by 0.4 eV per atom on average, and a compound carries its elements' errors in proportion.", "A label such as O1 counts that element's sites, in the structure's order.", "The formation energy is relative to bcc Cs, ω-Zr (lower in r²SCAN than its usual form), diamond Ge and O₂ molecules.", "Our list of phases has no other structure of this formula, so none was compared.", "The gap in r²SCAN is typically 20 to 30% too narrow, by our tests."], "structure": {"cell": {"a": 7.378, "c": 10.713}, "sites": [["Cs", "4f", "1/3", "2/3", 0.0591], ["Zr", "2b", 0, 0, 0], ["Ge", "6h", 0.3786, 0.1393, 0.25], ["O", "6h", 0.4932, 0.4154, 0.25], ["O", "12i", 0.0364, 0.7882, 0.612]], "relaxed_in": "r²SCAN", "before_relaxation": {"source": "a guess, made by putting other elements into another crystal's structure, and relaxing or resizing it with learned potentials", "space_group": "P6_3/m", "cell": {"a": 7.384, "c": 10.717}, "sites": [["Cs", "4f", "1/3", "2/3", 0.0607], ["Zr", "2b", 0, 0, 0], ["Ge", "6h", 0.3786, 0.1407, 0.25], ["O", "6h", 0.4941, 0.4165, 0.25], ["O", "12i", 0.0376, 0.7892, 0.612]]}}, "values": {"formation_energy_eV_per_atom": -2.326, "energy_above_hull_meV_per_atom": 0, "cohesive_energy_eV_per_atom": 5.28, "band_gap_eV": 4.53, "gap_is_direct": false, "least_direct_gap_eV": 4.68, "density_g_per_cm3": 4.73, "volume_Å3_per_atom": 16.84, "magnetic_order": "none", "dimensions_of_bonding": 3, "is_polar": false, "nearest_neighbours_Å": {"Ge–O": 1.72, "Zr–O": 2.09, "Cs–O": 3.14}, "neighbours": {"Cs": "12 O at 3.14 to 3.71 Å [3 more O at 4.41 Å]", "Zr": "6 O at 2.09 Å [ZrO₆ octahedron]", "Ge": "4 O (2 at 1.72, 1 at 1.77 and 1 at 1.79 Å) [GeO₄ tetrahedron, angles 104 to 119°]", "O1": "2 Ge at 1.77 and 1.79 Å (132° apart) and 4 Cs (2 at 3.35 and 2 at 3.71 Å)", "O2": "1 Ge at 1.72 Å, 1 Zr at 2.09 Å (Ge–O–Zr 144°) and 2 Cs at 3.14 and 3.31 Å"}, "shortest_distances_of_other_pairs_Å": {"Ge–Ge": 3.25, "Zr–Ge": 3.63, "Cs–Ge": 3.81}, "lowest_mixture_of_other_formulas": [{"formula": "Cs4ZrGe8O20", "space_group": "P2_1/c", "share_of_atoms": 0.55, "formation_energy_eV_per_atom": -2.095, "structure_is_by_analogy": true}, {"formula": "Cs2ZrGe2O7", "space_group": "C2/c", "share_of_atoms": 0.4, "formation_energy_eV_per_atom": -2.403, "structure_is_by_analogy": true}, {"formula": "ZrO2", "space_group": "P2_1/c", "share_of_atoms": 0.05, "formation_energy_eV_per_atom": -3.742, "structure_is_from": "the Materials Project"}], "energy_above_that_mixture_meV_per_atom": -26}, "notes_on_the_results": {"notes": ["Through its 6 O, Zr shares corners with 6 Ge. Through its 4 O, Ge shares corners with 2 Zr and 2 Ge (Ge–O–Ge 132°). That count leaves out Cs.", "The relaxed crystal is itself among the listed phases, one built by analogy with a form of Cs₂TiGe₃O₉.", "No moments survive from a start with parallel spins.", "The band gap is indirect, from M to Γ. The least direct gap lies at Γ."]}, "run_times": {"relaxation_and_ground_state": ["The learned potential PET-MAD, first guess at the structure, which DFT may not use (30 atoms): 11 s on 4 vCPUs (Intel Xeon).", "r²SCAN single point (30 atoms, 3×3×3 k-mesh, spin-polarised): 40 s on 4 vCPUs (Intel Xeon).", "r²SCAN single point (30 atoms, 100 k-points): 17 s on 16 vCPUs (Intel Xeon).", "r²SCAN relaxation (30 atoms, 3×3×3 k-mesh, 4 steps): 13 s on 16 vCPUs (Intel Xeon).", "r²SCAN single point with band energies, 2 runs (30 atoms, 3×3×3 k-mesh): 12 s (bands at 10 k-points) and 26 s (bands at 25 k-points) on 16 vCPUs (Intel Xeon).", "Together these used 22 vCPU-minutes."]}}